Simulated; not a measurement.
{"formula": "Ca2NiAl3", "space_group": "R-3m", "property": "Bader charges", "method": {"name": "r²SCAN, with Bader's analysis of the density", "program": "our DFT code", "known_error": "In our tests on over 100 crystals, our DFT code's and VASP's mean charges of an element differed by 0.01 e in the median, and by about 0.3 e at most, in perchlorates, where our DFT code's match a calculation with all the electrons."}, "notes": ["A Bader charge is not an oxidation state: in a salt it's usually smaller, and in an alloy it also counts how the atoms share the space.", "Our own script averages the atoms' charges, and gives any maximum of the density on a bond between two like atoms of a non-metal or metalloid to those atoms.", "Electrons between the atoms, as in an electride, count as an atom's unless the density has a maximum there."], "values": {"mean_charges_e": {"Ca": 1.27, "Ni": -1.33, "Al": -0.4}, "mean_basin_volumes_Å3": {"Ca": 13.9, "Ni": 23.2, "Al": 21.7}}, "structure": {"cell": {"a": 5.518, "c": 13.208}, "sites": [["Ca", "6c", 0, 0, 0.3739], ["Ni", "3a", 0, 0, 0], ["Al", "9d", 0.5, 0, 0.5]], "relaxed_in": "r²SCAN", "starting_structure": "a calculated one from the Alexandria database"}, "ground_state": {"method": "r²SCAN", "program": "our DFT code", "energy_above_hull_meV_per_atom": 85, "magnetic_order": "none"}, "notes_on_the_results": {"notes": ["The remaining notes are on the crystal's structure and ground state.", "Another structure of this formula, one from Alexandria in space group P6_3/mmc, lies 49 meV per atom below the crystal."]}, "run_times": {"this_property": ["Our DFT code, r²SCAN single point with Bader charges (6 atoms, 9×9×9 k-mesh): 14 s on 4 vCPUs (Intel Xeon)."]}}